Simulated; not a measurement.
{"formula": "MnTi4Te8", "space_group": "R-3m", "property": "magnetic ground state among collinear orders", "method": {"name": "r²SCAN+rVV10", "program": "dft", "known_error": "On metals of V to Ni other than oxides and halides in our tests, it told rightly whether a magnet has a net moment or is an antiferromagnet in 82 of 96, made strong magnets' net moments 14% too large on average, and gave moments to 13 of 22 that have no magnetic order. Its competing phases and elements may have used any of our builds. Put on one zero, their energies agreed within 0.13 meV per atom in nine of ten, but about one magnetic run in fifty ended in another state."}, "notes": ["The moments are spins alone, and a site's is that within a sphere whose radius is about 0.4 of its atom's shortest bond.", "A label such as Ti1 counts that element's sites, in the structure's order.", "The values with spin–orbit coupling rest on a further run, with no atom moved and the spins started along c. All the others leave it out.", "The polarisation is averaged over about 0.1 eV.", "Moments that are too large can reverse the polarisation's sign, as they do in iron.", "In our tests, without rVV10, r²SCAN made most magnetic metals' net moments too large, a few by over half. A weak moment can be several times too large, and even a large one may not be real."], "caution": "Some of these results are doubtful; see the notes after them.", "structure": {"cell": {"a": 7.657, "c": 20.742}, "sites": [["Mn", "3a", 0, 0, 0], ["Ti", "3b", 0, 0, 0.5], ["Ti", "9d", 0.5, 0, 0.5], ["Te", "6c", 0, 0, 0.2479], ["Te", "18h", 0.1659, 0.8341, 0.5821]], "relaxed_in": "r²SCAN+rVV10", "starting_structure": "a calculated one from the Alexandria database"}, "values": {"magnetic_order": "ferromagnetic", "kind_of_order_is_decided_in_this_method": true, "net_moment_μB_per_formula_unit": 6.95, "magnetisation_T": 0.23, "site_moments_μB": {"Mn": 4.37, "Ti1": 0.88, "Ti2": 0.47, "Te1": -0.06, "Te2": -0.04}, "spin_polarisation_at_fermi_level_percent": 64, "with_spin_orbit": {"sizes_of_spin_moments_μB": {"Mn": 4.36, "Ti": {"from": 0.47, "to": 0.85}}, "net_spin_moment_μB_per_formula_unit": 6.89}, "without_it_on_the_same_k_points": {"sizes_of_spin_moments_μB": {"Mn": 4.36, "Ti": {"from": 0.46, "to": 0.84}}, "net_spin_moment_μB_per_formula_unit": 6.87}, "list_of_orders": [{"order": "parallel spins", "energy_meV_per_magnetic_atom": 0}, {"order": "spins opposed in none of the Ti1–Ti2 pairs at 3.83 Å, 1/4 of the Mn–Ti2 pairs at 4.10 Å and 1/4 of the Mn–Ti1 pairs at 5.61 Å", "energy_meV_per_magnetic_atom": 5.4}, {"order": "spins opposed in none of the Ti1–Ti2 pairs at 3.83 Å, half of the Mn–Ti2 pairs at 4.10 Å and half of the Mn–Ti1 pairs at 5.61 Å", "energy_meV_per_magnetic_atom": 7.8}, {"order": "Mn opposed to Ti (spins opposed in none of the Ti1–Ti2 pairs at 3.83 Å, all of the Mn–Ti2 pairs at 4.10 Å and all of the Mn–Ti1 pairs at 5.61 Å) (0.4 μB on Ti)", "energy_meV_per_magnetic_atom": 18.6}]}, "ground_state": {"method": "r²SCAN+rVV10", "program": "dft", "energy_above_hull_meV_per_atom": 44}, "notes_on_the_results": {"notes": ["By their coarse meshes of k-points, the list's energies can be several meV off.", "Another structure of this formula, one built by analogy with a form of FeTi₄S₈, in space group C2/m, lies 41 meV per atom below the crystal.", "The pairs that Te bridges at over 140° are Mn–Te–Ti at 5.61 Å (179°).", "This is the lowest state found from 11 collinear starts. The list's distances and energies, per Mn or Ti atom, are from rougher runs with fewer k-points, on the structure relaxed from parallel spins. With the two compared states relaxed and with the full k-points, the best other state of short period (spins opposed in none of the Ti1–Ti2 pairs at 3.83 Å, half of Mn–Ti2 at 4.10 Å and half of Mn–Ti1 at 5.61 Å) lies 9.6 meV per Mn or Ti atom higher. An order that turns over less often, as with two layers up and two down, or unevenly, as with one spin in four, lies closer to parallel spins, at +4.3 meV per Mn or Ti atom with the full k-points, but isn't counted as the best other state. The list leaves out further states, from +13.9 up."]}}